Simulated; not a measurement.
{"material": "amorphous Ge₈₁Al₁₂Ti₇ oxide", "family": "optical oxide films and glasses", "design": {"base": "Ge", "second": "Al", "second_percent": 12, "third": "Ti", "third_percent": 7, "fourth": null, "fourth_percent": 0}, "nominal_atomic_percent": {"Al": 4.08, "Ge": 27.55, "O": 65.99, "Ti": 2.38}, "method": "One cell of this glass, which learned potentials quenched from the melt and DFT then relaxed. One cell's values scatter about the glass's. Springs kept the hot anions from pairing. So fast a quench leaves more disorder than a real glass has, and the composition may really crystallise or unmix. VASP then calculated the cells in r²SCAN+rVV10 at one k-point, without spin. A cell counts as relaxed if no force is over 0.15 eV/Å. A learned potential proposes how the ions follow a strain or a field, and directions in which it slides are pinned. That can leave one cell's modulus a fifth too high. The moduli are Voigt's averages, an upper bound. Neighbours are counted within 1.32 times the cation's usual distance to its three nearest anions, and their means are over the cations. The mean bond length averages each kind of bond's median. The formation energy is from the elements' crystals and molecules, whose runs had their own cutoff and k-meshes, with no correction. The electrons' responses are plain r²SCAN's. The spectrum is of independent electrons on a finer mesh, with the empty bands raised by HSE06's shift. Tauc's line is fitted where α is 30,000 to 200,000 per cm, and no gap is given where it ends well below the cells' lowest transitions. The index is at 633 nm, from ε∞ in a finite field, with that spectrum's dispersion.", "check_against_measurements": {"summary": "Against measurements on dense films and bulk glasses of oxides and oxynitrides, this method's mean error, and its root-mean-square error in a change, were: density 1% low and 5% (45 cases); Young's modulus 18% low and 21% (29 cases); index 1% high and 3% (34 cases); dielectric constant κ 3% low and 37% (76 cases); Tauc gap 13% low and 23% (31 cases, and 1 with no value). Over amorphous materials of all sorts, they were 1% high and 2% for 50 bond lengths, and 1% high and 13% for 53 coordination numbers. No formation energy or thermal conductivity was compared.", "properties": {"density": {"bar": "met", "least_change_taken_as_resolved": "12%"}, "Young's modulus": {"bar": "missed, with an error in a change of 21% (23% among films), against a bar of 11% and 64% for predicting no change", "least_change_taken_as_resolved": "26%"}, "refractive index": {"bar": "missed, with an error in a change of 4.1% among films, against a bar of 3.5% and 19% for predicting no change", "least_change_taken_as_resolved": "7%"}, "dielectric constant κ": {"bar": "missed, with an error in a change of 37% (45% among films), against a bar of 15% and 90% for predicting no change", "least_change_taken_as_resolved": "57%"}, "Tauc gap": {"bar": "missed, with an error in a change of 23%, against a bar of 9% and 39% for predicting no change", "least_change_taken_as_resolved": "26%"}, "mean bond length": {"bar": "missed, with an error in a change of 2.7% among films, against a bar of 2% and 22% for predicting no change", "least_change_taken_as_resolved": "4%"}, "mean coordination number": {"bar": "missed, with an error in a change of 13% (15% among films), against a bar of 10% and 69% for predicting no change", "least_change_taken_as_resolved": "17%"}}}, "atoms_in_the_cell": {"Al": 4, "Ge": 27, "O": 64, "Ti": 2}, "density_g_per_cm3": 3.778, "youngs_modulus_gpa": 54.71, "mean_coordination": 4.121, "mean_bond_length_angstrom": 1.772, "formation_energy_ev_per_atom": -1.92, "bulk_modulus_gpa": 29.938, "shear_modulus_gpa": 22.883, "failures": [], "structure_from_the_learned_potential": {"cubic_cell_side_angstrom": 11.276, "positions_angstrom": {"Al": [[1.158, 7.782, 8.409], [4.328, 7.963, 4.005], [10.454, 0.181, 4.083], [7.565, 7.485, 4.547]], "Ge": [[1.136, 1.744, 2.661], [4.965, 4.618, 11.08], [0.381, 3.091, 10.31], [8.607, 10.983, 6.713], [2.438, 9.141, 11.152], [3.688, 3.746, 8.127], [7.908, 1.899, 4.601], [2.628, 10.471, 7.154], [11.137, 9.093, 6.004], [9.706, 7.187, 9.748], [0.145, 7.488, 1.18], [0.89, 4.845, 7.758], [8.019, 2.074, 8.809], [7.473, 8.674, 11.101], [4.538, 5.263, 5.578], [4.833, 7.488, 0.778], [0.637, 4.985, 2.727], [6.891, 2.055, 1.924], [1.611, 0.74, 10.024], [10.354, 6.058, 5.427], [3.235, 11.019, 4.2], [6.918, 0.307, 10.792], [5.532, 10.011, 5.814], [3.623, 5.193, 2.721], [9.289, 9.284, 2.509], [6.219, 3.185, 6.776], [7.612, 4.65, 3.158]], "O": [[7.183, 1.016, 3.299], [2.339, 0.087, 5.691], [9.119, 5.638, 10.326], [9.081, 0.628, 5.196], [9.713, 10.961, 2.597], [10.607, 8.113, 2.58], [4.021, 4.298, 1.285], [1.475, 3.459, 2.454], [0.08, 10.129, 4.684], [0.15, 7.444, 5.586], [4.044, 4.3, 4.161], [6.858, 1.775, 5.964], [2.048, 10.851, 11.224], [8.203, 8.097, 9.629], [2.083, 5.929, 3.08], [3.302, 9.331, 3.779], [8.288, 8.88, 3.841], [2.648, 0.835, 2.964], [8.731, 9.111, 0.89], [8.475, 3.517, 4.286], [6.311, 3.556, 2.609], [4.429, 6.916, 2.467], [6.177, 4.576, 5.722], [10.596, 3.381, 0.394], [4.492, 6.304, 10.833], [5.889, 8.496, 4.865], [0.18, 5.742, 1.212], [3.919, 6.797, 5.175], [8.649, 0.251, 11.103], [8.93, 2.704, 10.128], [8.737, 6.64, 5.562], [7.009, 10.304, 6.687], [4.107, 9.009, 0.419], [5.984, 1.142, 0.769], [8.98, 0.904, 7.904], [1.727, 8.222, 1.171], [10.645, 5.247, 3.881], [1.283, 9.209, 7.18], [6.676, 4.254, 11.154], [2.341, 0.268, 8.495], [8.523, 2.435, 1.372], [4.232, 3.755, 9.772], [10.816, 7.923, 10.893], [4.228, 9.724, 7.017], [2.02, 3.47, 7.68], [6.557, 7.588, 0.847], [8.594, 5.047, 1.763], [0.09, 4.426, 9.272], [4.937, 11.249, 4.722], [6.887, 6.139, 3.657], [10.902, 4.823, 6.556], [6.596, 1.175, 9.319], [11.149, 1.311, 9.921], [2.03, 2.42, 10.466], [7.439, 3.497, 7.98], [0.06, 1.64, 4.0], [4.167, 5.196, 7.286], [9.703, 9.642, 6.871], [0.23, 1.127, 1.279], [6.392, 9.949, 10.604], [1.82, 6.268, 7.937], [10.7, 7.404, 8.357], [4.678, 2.544, 7.307], [2.157, 8.579, 9.564]], "Ti": [[8.579, 4.292, 0.095], [9.873, 1.481, 0.438]]}}, "structure_relaxed_by_dft": {"cubic_cell_side_angstrom": 11.191, "positions_angstrom": {"Al": [[1.228, 7.726, 8.315], [4.287, 7.876, 3.98], [10.406, 0.207, 4.027], [7.488, 7.475, 4.565]], "Ge": [[1.159, 1.761, 2.623], [4.898, 4.511, 11.003], [0.359, 3.128, 10.288], [8.58, 10.905, 6.676], [2.468, 9.101, 11.065], [3.641, 3.607, 8.071], [7.834, 1.851, 4.557], [2.631, 10.437, 7.124], [11.096, 9.023, 5.92], [9.664, 7.156, 9.637], [0.146, 7.481, 1.144], [0.891, 4.824, 7.712], [7.971, 2.086, 8.735], [7.393, 8.575, 10.957], [4.48, 5.177, 5.542], [4.775, 7.365, 0.76], [0.576, 4.978, 2.675], [6.78, 2.06, 1.899], [1.609, 0.79, 9.993], [10.256, 6.007, 5.402], [3.225, 10.949, 4.168], [6.817, 0.3, 10.674], [5.51, 9.951, 5.789], [3.52, 5.091, 2.705], [9.197, 9.244, 2.498], [6.14, 3.109, 6.716], [7.534, 4.632, 3.185]], "O": [[7.08, 0.985, 3.255], [2.325, 0.129, 5.654], [9.04, 5.642, 10.267], [9.038, 0.608, 5.141], [9.636, 10.929, 2.539], [10.517, 8.072, 2.556], [3.949, 4.175, 1.285], [1.487, 3.482, 2.413], [0.117, 10.055, 4.59], [0.18, 7.368, 5.5], [3.878, 4.205, 4.171], [6.844, 1.687, 5.966], [2.094, 10.811, 11.173], [8.174, 8.084, 9.475], [2.018, 5.928, 3.051], [3.283, 9.258, 3.757], [8.244, 8.871, 3.88], [2.669, 0.857, 2.919], [8.585, 9.032, 0.902], [8.42, 3.474, 4.273], [6.216, 3.549, 2.634], [4.391, 6.809, 2.458], [6.112, 4.45, 5.589], [10.484, 3.39, 0.464], [4.345, 6.18, 10.745], [5.839, 8.43, 4.838], [0.152, 5.729, 1.143], [3.888, 6.729, 5.176], [8.549, 0.253, 11.007], [8.875, 2.71, 10.065], [8.653, 6.621, 5.581], [7.009, 10.159, 6.651], [4.13, 8.935, 0.437], [5.878, 1.147, 0.729], [8.965, 0.918, 7.862], [1.751, 8.162, 1.155], [10.503, 5.197, 3.841], [1.322, 9.142, 7.102], [6.611, 4.167, 11.104], [2.338, 0.339, 8.451], [8.431, 2.429, 1.38], [4.267, 3.578, 9.689], [10.74, 7.966, 10.776], [4.228, 9.679, 7.013], [1.961, 3.393, 7.629], [6.508, 7.396, 0.716], [8.519, 5.037, 1.787], [0.12, 4.491, 9.267], [4.926, 0.004, 4.695], [6.819, 6.135, 3.661], [10.813, 4.759, 6.515], [6.533, 1.171, 9.192], [11.065, 1.352, 9.848], [2.017, 2.47, 10.464], [7.355, 3.504, 7.914], [0.087, 1.674, 3.97], [4.211, 5.058, 7.272], [9.713, 9.593, 6.855], [0.25, 1.129, 1.25], [6.303, 9.853, 10.469], [1.894, 6.21, 7.836], [10.695, 7.287, 8.257], [4.603, 2.403, 7.207], [2.211, 8.557, 9.462]], "Ti": [[8.509, 4.292, 0.129], [9.766, 1.471, 0.453]]}}, "run_times": ["melt and quench on the learned potential PET-MAD-S 1.6 (with VASP's single points, to correct its pressure), 6 runs (97 to 100 atoms): 3,890 to 18,913 s each on 4 vCPUs (AMD EPYC, Intel Xeon).", "r²SCAN+rVV10 relaxation in VASP, 6 runs (97 to 100 atoms): 973 to 2,611 s each on 16 vCPUs (AMD EPYC, Intel Xeon).", "r²SCAN response to a field in VASP, 4 runs (100 atoms): 1,407 to 3,068 s each on 16 vCPUs (AMD EPYC, Intel Xeon).", "r²SCAN response to a field in VASP (again, by damped steps, as the Born charges had missed their sum rule), 2 runs (100 atoms): 3,351 to 4,932 s each on 16 vCPUs (AMD EPYC).", "r²SCAN+rVV10 force constants in VASP, 4 runs (100 atoms): 1,453 to 2,046 s each on 16 vCPUs (AMD EPYC, Intel Xeon).", "r²SCAN+rVV10 elastic constants in VASP, 6 runs (97 to 100 atoms): 1,762 to 3,592 s each on 16 vCPUs (AMD EPYC, Intel Xeon).", "HSE06 levels in VASP, 4 runs (100 atoms): 287 to 363 s each on 16 vCPUs (AMD EPYC, Intel Xeon).", "r²SCAN optical spectrum in VASP, 4 runs (100 atoms): 975 to 1,537 s each on 16 vCPUs (AMD EPYC)."]}